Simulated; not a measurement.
{"formula": "Y3Pd4Zn2", "space_group": "C2/m", "property": "orbital make-up of the electronic states", "method": {"name": "r²SCAN, with Löwdin's projections of the states", "program": "our DFT code", "known_error": "In our tests on 61 crystals, our DFT code and VASP agreed within 0.05 eV on a centre and 1 point on a share nine times in ten, but another choice of orbitals often changes a share by 10 to 60% of itself, and typically moves a centre by 0.1 eV, or by 0.3 for an early metal's d and 0.7 for a metal's p."}, "notes": ["Our DFT code projects the states on free atoms' orbitals, made orthogonal by Löwdin's method, and our own script averages over energy, so counts and shares are approximate.", "A shell's centre is the mean energy of the middle 80% of its filled states, over all its element's atoms, and its marks are the means around their 10% and 90% points. Its count includes its share of the bonds, so a formally empty shell has one too.", "In our tests against measurement (in arXiv:1505.05245 and arXiv:2007.11150), r²SCAN put the d states of Zn and Cd 1.6 to 3.2 eV too high.", "Energies are from the Fermi level, and states are counted down to −12 eV, or −17 for Y 4d and Zn 3d. A shell may have gaps between its marks, so its centre is a mean and needn't be a level. Weight in a distant band can pull a mark far out, and the centre too.", "Densities of states are of both spins, and are converged to about 5%, except beside narrow peaks and in dips. Those at the Fermi level are averaged over about 0.1 eV, so beside a steep edge they take in its tail.", "The rest of the states lies in shells that aren't named, such as most elements' outer s, or in no orbital, as between the atoms. Most metals' empty p shells aren't projected on, so their neighbours' counts and shares take in part of that weight.", "The d shell of Y is wide enough to take in part of the neighbours' states, so its weight in the filled states and at the Fermi level can be too high."], "values": {"filled_shells": {"Y 4d": {"electrons_per_atom": 2.0, "centre_eV": -2.47, "lower_mark_eV": -5.0, "upper_mark_eV": -0.3}, "Pd 4d": {"electrons_per_atom": 9.4, "centre_eV": -3.3, "lower_mark_eV": -4.4, "upper_mark_eV": -2.2}, "Zn 3d": {"electrons_per_atom": 10.0, "centre_eV": -7.36, "lower_mark_eV": -7.5, "upper_mark_eV": -7.1}}, "states_at_the_fermi_level_per_eV_per_atom": 0.56, "mean_states_per_eV_per_atom_in_ranges_from_the_fermi_level": {"−1.5 to 0 eV": 0.4, "−0.3 to 0 eV": 0.5, "0 to 0.3 eV": 0.65, "0 to 1.5 eV": 0.68}, "shares_at_the_fermi_level_percent": {"Y 4d": 50, "Pd 4d": 11, "the rest": 38}, "states_at_the_fermi_level_per_eV_per_atom_of_its_element": {"Y 4d": 0.85, "Pd 4d": 0.14, "Zn 3d": 0.008}}, "structure": {"cell": {"a": 10.754, "b": 4.27, "c": 8.593, "beta": 114.99}, "sites": [["Y", "2a", 0, 0, 0], ["Y", "4i", 0.359, 0, 0.3069], ["Pd", "4i", 0.0837, 0, 0.4143], ["Pd", "4i", 0.2865, 0, 0.9306], ["Zn", "4i", 0.3409, 0, 0.673]], "relaxed_in": "r²SCAN", "starting_structure": "a calculated one from the Alexandria database"}, "ground_state": {"method": "r²SCAN", "program": "our DFT code", "energy_above_hull_meV_per_atom": 46, "magnetic_order": "none"}, "notes_on_the_results": {"notes": ["Within 1.5 eV of the Fermi level the density of states, per eV and atom and averaged over about 0.1 eV, is highest (0.85) at +1.20 eV. Within 1.5 eV of the Fermi level it is lowest (0.35) at −0.70 eV."]}, "run_times": {"this_property": ["Our DFT code, r²SCAN single point with density of states (9 atoms, 10×10×10 k-mesh, 18×18×18 k-mesh for the density of states): 1.7 min on 16 vCPUs (AMD EPYC)."]}}